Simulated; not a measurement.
{"property": "capture of carriers at a defect's level", "host": "rock-salt MgO", "formula": "MgO", "space_group": "Fm-3m", "defect": "Ge on a site of Mg", "symbol": "Ge_Mg", "level": "(+2/+1)", "series": ["Capture at the levels of Ge_Mg in rock-salt MgO", "Capture at the (+2/+1) level of Ge_Mg in rock-salt MgO, alone and with a neighbouring defect", "Capture at the (+2/+1) level of defects on a site of Mg in rock-salt MgO", "Capture at the (+2/+1) level of Ge on a cation's site, in several hosts"], "method": "Every value is calculated by DFT, and not measured, in our plane-wave PAW DFT code. Each is under its method's name: the screened hybrid HSE06; DD-r²SCAN, which is r²SCAN with a share of 1/ε∞ = 0.333 of unscreened exact exchange; the middle-range hybrid HISS; or plain r²SCAN, whose gap is too narrow. The cell has 160 sites, on r²SCAN's lattice, with one mean-value k-point and smooth cutoffs centred on 510 eV (HSE06 and HISS) and 540 eV (DD-r²SCAN and r²SCAN). Each charge's start came from a search of many sites, shapes and spins in r²SCAN and HSE06. HSE06 relaxed those starts. To find two states that a downhill path joins, one charge's structure is then given the other charge and relaxed. Each method relaxed both states at those spins, and followed each along the line through the minima, with closed shells kept unpolarised. Lower electronic states were searched for at both minima's structures, and not at the other points. The points take a looser SCF tolerance than the default, which moved a test's energy by under 0.2 meV. Where the carrier leaves its orbital on the defect, the difference of the two curves is extended as a straight line. Levels have Kumagai and Oba's correction (Phys. Rev. B 89, 195205), and count from that method's own band edges. The ions beyond the cell are added, as a second vibration that a point charge displaces, to the relaxation energies, Huang–Rhys factors, light, barriers and cross-sections. Cross-sections follow Alkauskas, Yan and Van de Walle (Phys. Rev. B 90, 075202), on each method's anharmonic curves. All take HSE06's electron–phonon coupling with the bands within 26 meV of the edge, uncorrected for the cell's charge, and a point charge's Sommerfeld factor at HSE06's harmonic mean mass. That analysis is by our own code. There is no spin–orbit coupling, dispersion term, vibrational entropy or narrowing of the gap by vibrations.", "lab_check": {"result": "This kind missed most of the marks that were set before it was compared with measurements. Only its levels passed. The figures are HSE06's, mostly for Si, Ge and GaN, and no gate oxide or silicon nitride was checked.", "levels": "Passed in HSE06 and DD-r²SCAN, and missed in the other two. 55 of 57 were found, and missed by 0.13 eV on average (10% of the gap), and by up to 0.67. DD-r²SCAN's missed by 0.13, HISS's by 0.18 and r²SCAN's by 0.28. Differences within a host missed by 0.14 eV, which is 90% of their mean size, though those over 0.2 eV had the right sign in 93% of pairs. The only three in oxides (Ga₂O₃ and ZnO) were all about 0.4 eV too shallow (34 to 71% of their depth). HSE06's gaps of GaN and AlN are 8% too narrow, and the other hybrids' 5 to 16% too wide. Oxides' gaps may be further off.", "relaxation_energies": "Missed. 20 were too large by 0.17 eV on average (53% of the measured mean), as an offset and not a factor, and the other hybrids' were larger still. In GaN about 0.07 eV of that comes from how the measured ones are defined. Changes within a host were good to 28%, and those over 0.1 eV had the right sign in 96% of pairs. Ten phonon energies were 37% too low, largely as they leave out the ions beyond the cell.", "light": "Missed. All 16 energies were too low, by 0.45 eV on average (17%; DD-r²SCAN's missed by 12% and HISS's by 11%) and by up to 1.3 in ZnO, though changes over 0.2 eV within a host all had the right sign. Ten widths in GaN were within 11% on average, but their order was unreliable.", "cross_sections": "Missed badly. 30 of 44 got a value. The 16 that release under three times their relaxation energy were off by a median factor of 10, and by up to 10⁵. The other 14 were off by a median factor of about 6,000, and by up to 10¹⁰ or more, nearly all too low, as were all 7 at attractive centres.", "barriers": "Missed. The cross-sections' own had a value for only 11, which missed by 0.02 eV on average, or as much as their size. Of the 16 classical barriers on the curves, 8 were under 0.1 eV, and the rest were 0.12 to 2.3 eV. So a high barrier or a small cross-section here doesn't show that the real capture is slow."}, "known_error": "A random sample, of 69 levels of 25 defects, was repeated in HSE06 in a cell about twice as large, at one k-point. In gaps over 2 eV the levels moved by 0.3% of the gap on average, the relaxation energies by 1.5% of their mean and the barriers by 5% of theirs. In narrower gaps those were 1.3%, 7% and 27%, the last mostly in a few cases. Cross-sections typically moved under twofold, but at worst by over 10⁵ (in Ge). By the later, fuller set of those repeats, about one in nine distances between the minima, and one in seven Huang–Rhys factors, moved by 10% or more. Searching 26 crossings in all coordinates changed their barriers by about 20% of their mean, and lowered 5 by over 0.1 eV. In a small cell, VASP's HSE06 repeated 172 sums of the two relaxation energies to 0.3% of their mean in the wider gaps, and to 0.5% in the narrower. In one more it ended in another electronic state, and was 55% higher. A barrier that rests on an extended curve is rough. Searching 47 defects again, with three times the random moves, found a state that was over 0.1 eV lower at 5 of their 154 stable charges (3%), all in oxides.", "definitions": "Q is the mass-weighted distance along the straight line from the higher charge's minimum (x = 0) to the lower's (x = 1). A charge's relaxation energy is its energy at the other's structure above its own minimum. Its phonon energy is from the cell's curvature along Q about that minimum, and its Huang–Rhys factor counts the phonons in its relaxation. A barrier on the curves is the least classical energy at which the two states meet, with the carrier at its band's edge. Tunnelling or a crossing off the line can make a real activation energy far lower, and a repulsive centre's field adds to it. Marcus's is (released − λ)²/4λ, for the mean relaxation energy λ, where the two are within twofold. A capture is inverted if it releases more than the final charge's relaxation energy. Light's energies are vertical ones, between the level and that band's edge. They're given where they lie in the gap and both charges keep the carrier on the defect, and don't show that it glows. A width is at half height, for a Gaussian. It takes one vibration along the line for all those in the cell, and so is narrower than they would give wherever soft and stiff ones both take part. A cross-section is for direct capture by many phonons alone, into one final structure, and is the coefficient over √(3kT/m), with the density-of-states mass. It leaves out capture through excited or hydrogen-like states, other vibrations, Auger capture and light, so a real one can be far larger. The carrier is taken to be in its band, though many oxides trap holes by themselves. A host's atom between the sites, with an empty site beside it, has sometimes just swung aside by about 1 Å, with its bonds whole. A small v is a vacancy.", "notes_with_values_in_HSE06_unless_they_name_another_method": ["Some of these results are doubtful; see the notes after them."], "band_gap_eV": {"HSE06": 6.54, "DD-r²SCAN": 8.62, "HISS": 7.81, "r²SCAN": 5.69}, "level_above_valence_band_eV": {"HSE06": 4.51, "DD-r²SCAN": 5.87, "HISS": 5.38, "r²SCAN": 3.61}, "distance_between_the_minima_u½Å": {"HSE06": 1.71, "DD-r²SCAN": 2.23, "HISS": 1.98, "r²SCAN": 1.7}, "longest_move_of_an_atom_Å": {"HSE06": 0.17, "DD-r²SCAN": 0.25, "HISS": 0.22, "r²SCAN": 0.16}, "part_of_each_relaxation_energy_from_ions_beyond_the_cell_eV": 0.42, "states": [{"charge": 2, "net_spin_μB": 0, "structure_in_HSE06": "One Ge lies on a 6-fold site of Mg, with 6 O at 1.93 Å.", "relaxation_energy_eV": {"HSE06": 2.07, "DD-r²SCAN": 2.44, "HISS": 2.35, "r²SCAN": 1.98}, "phonon_energy_meV": {"HSE06": 75, "DD-r²SCAN": 68, "HISS": 72, "r²SCAN": 74}, "Huang_Rhys_factor": {"HSE06": 27.0, "DD-r²SCAN": 34.0, "HISS": 31.0, "r²SCAN": 26.0}}, {"charge": 1, "net_spin_μB": 1, "structure_in_HSE06": "One Ge lies on a 6-fold site of Mg, with 6 O at 2.09 Å.", "relaxation_is_a_rough_one_from_an_extended_curve_in": "HSE06, DD-r²SCAN, HISS and r²SCAN", "relaxation_energy_eV": {"HSE06": 1.88, "DD-r²SCAN": 2.18, "HISS": 2.2, "r²SCAN": 1.84}, "phonon_energy_meV": {"HSE06": 68, "DD-r²SCAN": 57, "HISS": 63, "r²SCAN": 67}, "Huang_Rhys_factor": {"HSE06": 26.0, "DD-r²SCAN": 36.0, "HISS": 33.0, "r²SCAN": 26.0}}], "electron_capture": {"reaction": "Ge_Mg(+2) + e⁻ → Ge_Mg(+1)", "centre": "attractive", "energy_released_eV": {"HSE06": 2.03, "DD-r²SCAN": 2.75, "HISS": 2.43, "r²SCAN": 2.08}, "barrier_rests_on_an_extended_curve_in": "HSE06, DD-r²SCAN, HISS and r²SCAN", "barrier_on_the_curves_eV": {"HSE06": 0.0, "DD-r²SCAN": 0.05, "HISS": 0.01, "r²SCAN": 0.01}, "Marcus's_barrier_eV": {"HSE06": 0.0, "DD-r²SCAN": 0.02, "HISS": 0.0, "r²SCAN": 0.0}, "absorbed_light_that_frees_the_carrier_eV": {"HSE06": 4.09, "DD-r²SCAN": 5.2, "HISS": 4.78, "r²SCAN": 4.06}, "doubts_on_the_cross_section": "A value over 1.2e-13 cm² passes what s-wave scattering allows at 300 K, so it only shows that the capture is very fast.", "direct_multiphonon_cross_section_at_300_K_cm²": {"HSE06": 5.4e-12, "DD-r²SCAN": 3.4e-12, "HISS": 6.3e-12, "r²SCAN": 4.8e-12}, "its_range_among_the_hybrids_in_decades": 0.3, "in_HSE06": {"coupling_eV_per_u½Å": 0.35, "coupling_taken_at": "Ge_Mg(+1)", "Sommerfeld_factor_at_300_K": 20.0, "coefficient_at_300_K_cm³_per_s": 0.00011, "cross_section_cm²": {"150 K": 1.1e-11, "450 K": 3.4e-12}, "its_activation_energy_near_300_K_eV": -0.03}}, "hole_capture": {"reaction": "Ge_Mg(+1) + h⁺ → Ge_Mg(+2)", "centre": "repulsive", "energy_released_eV": {"HSE06": 4.51, "DD-r²SCAN": 5.87, "HISS": 5.38, "r²SCAN": 3.61}, "Marcus's_barrier_eV": {"HSE06": 0.82, "DD-r²SCAN": 1.37, "HISS": 1.06, "r²SCAN": 0.38}, "emitted_light_eV": {"HSE06": 2.45, "DD-r²SCAN": 3.43, "HISS": 3.03, "r²SCAN": 1.63}, "its_width_at_0_K_eV": {"HSE06": 0.87, "DD-r²SCAN": 0.86, "HISS": 0.89, "r²SCAN": 0.84}, "doubts_on_the_cross_section": "The coupling along the line is very weak, as it is where symmetry forbids it, so other vibrations, or a band just past the edge, may carry the capture.", "direct_multiphonon_cross_section_at_300_K_cm²": {"HSE06": "under 1e-24", "DD-r²SCAN": "under 1e-24", "HISS": "under 1e-24", "r²SCAN": "under 1e-24"}, "in_HSE06": {"coupling_eV_per_u½Å": 0.0003, "coupling_taken_at": "Ge_Mg(+1)", "Sommerfeld_factor_at_300_K": 0.0013}}, "agreement_between_methods": {"the_level_lies": {"in the gap's upper half": "HSE06, DD-r²SCAN, HISS and r²SCAN"}, "the_lower_barrier_on_the_curves_is": {"the electron's": "HSE06, DD-r²SCAN, HISS and r²SCAN"}, "the_electron's_capture_is": {"inverted": "HSE06, DD-r²SCAN, HISS and r²SCAN"}, "the_hole's_capture_is": {"inverted": "HSE06, DD-r²SCAN, HISS and r²SCAN"}, "range_of_λ_among_the_hybrids_as_percent_of_its_mean": 16}, "atoms_in_HSE06": {"orbital_that_takes_the_carrier": "By Löwdin's projections at x = 0.5 and one k-point, which can make like atoms differ, it has 39% on Ge1 (mostly s), 7% on O3 (mostly p), 7% on O1 (mostly p), 7% on O5 (mostly p), 7% on O6 (mostly p) and 7% on O4 (mostly p), and 2% on the half of the atoms that is furthest from the defect.", "bonds_and_near_distances_that_change_most_Å_from_+2_to_+1": ["Mg4–O3 2.342 → 2.146", "Mg5–O5 2.343 → 2.148", "Mg3–O4 2.342 → 2.148", "O6–Mg6 2.343 → 2.149", "O2–Mg2 2.342 → 2.148", "Mg1–O1 2.342 → 2.148"], "columns": "atom | place at x = 0, in Å from the defect's middle | move to x = 1, in Å | moments at x = 0 and 1, in μB | Bader charges likewise", "nearest_atoms": ["Ge1 | 0.00 0.00 0.00 | 0.00 0.00 0.00 | 0.00 0.32 | 2.51 1.84", "O1 | 0.00 0.00 -1.93 | 0.00 0.00 -0.16 | 0.00 0.09 | -1.60 -1.62", "O2 | 1.93 0.00 0.00 | 0.16 0.00 0.00 | 0.00 0.09 | -1.60 -1.62", "O3 | 0.00 0.00 1.93 | 0.00 0.00 0.17 | 0.00 0.09 | -1.60 -1.62", "O4 | -1.93 0.00 0.00 | -0.16 0.00 0.00 | 0.00 0.09 | -1.60 -1.62", "O5 | 0.00 1.93 0.00 | 0.00 0.16 0.00 | 0.00 0.09 | -1.60 -1.62", "O6 | 0.00 -1.93 0.00 | 0.00 -0.16 0.00 | 0.00 0.09 | -1.60 -1.62", "Mg1 | 0.00 0.00 -4.27 | 0.00 0.00 0.03 | 0.00 0.01 | 1.74 1.74", "Mg2 | 4.27 0.00 0.00 | -0.03 0.00 0.00 | 0.00 0.01 | 1.74 1.74", "Mg3 | -4.27 0.00 0.00 | 0.03 0.00 0.00 | 0.00 0.01 | 1.74 1.74", "Mg4 | 0.00 0.00 4.27 | 0.00 0.00 -0.03 | 0.00 0.01 | 1.74 1.74", "Mg5 | 0.00 4.27 0.00 | 0.00 -0.03 0.00 | 0.00 0.01 | 1.74 1.74", "Mg6 | 0.00 -4.27 0.00 | 0.00 0.03 0.00 | 0.00 0.01 | 1.74 1.74"]}, "curves_in_HSE06": {"columns": "x | Q in u½Å | the cell's energy in eV above its own minimum, of Ge_Mg(+2) | of Ge_Mg(+1). Brackets mark a point that the curve leaves out, as one charge's electrons are changing their state there or before it, and a dash one that wasn't obtained.", "points": ["-1.04 | -1.77 | 2.627 | –", "-0.79 | -1.34 | 1.423 | (3.207)", "-0.53 | -0.91 | 0.621 | (2.382)", "-0.28 | -0.47 | 0.159 | (1.832)", "0.00 | 0.00 | 0.000 | (1.347)", "0.25 | 0.43 | 0.116 | 0.847", "0.50 | 0.85 | 0.445 | 0.394", "0.75 | 1.28 | 0.960 | 0.100", "1.00 | 1.71 | 1.645 | 0.000", "1.30 | 2.22 | 2.655 | 0.142", "1.61 | 2.75 | 3.945 | 0.601", "1.93 | 3.29 | 5.490 | 1.405", "2.26 | 3.86 | 7.319 | 2.612"]}, "host_crystal": {"primitive_cell_Å": ["2.1019 -2.1019 0.0000", "-2.1019 0.0000 -2.1019", "2.1019 2.1019 0.0000"], "supercell_matrix": [[1, 4, 5], [-1, -2, 3], [3, -2, -1]], "nearest_image_Å": 12.6, "means_over_directions_in_r²SCAN": {"optical_permittivity": 3.01, "static_permittivity": 9.8, "mean_longitudinal_optical_phonon_meV": 89}, "masses_of_one_band_and_valley_in_HSE06": {"electron": {"density_of_states": 0.36, "harmonic_mean": 0.36}, "hole": {"density_of_states": 2.3, "harmonic_mean": 0.86}}}, "notes_on_the_results": {"notes_with_values_in_HSE06_unless_they_name_another_method": ["Ge_Mg(+1) is never the lowest charge (a negative U), by at least 0.42 eV: +2 and 0 are equal at 4.09 eV from the valence band's edge."]}, "run_times": ["HSE06 relaxation and search for lower electronic states in our DFT code, 3 runs (160 atoms): 17 to 34 s each on one H100.", "HSE06 in our DFT code: both charges' relaxations, the points of both curves, and the searches for lower electronic states (160 atoms): 151 s on one H100.", "HSE06 relaxation of the perfect supercell, and band edges in the primitive cell, in our DFT code (160 atoms): 14 s on one H200.", "HSE06 electron–phonon couplings with the band edges in our DFT code (160 atoms): 106 s on one H100.", "DD-r²SCAN in our DFT code: both charges' relaxations, the points of both curves, and the searches for lower electronic states (160 atoms): 217 s on one H100.", "DD-r²SCAN relaxation of the perfect supercell, and band edges in the primitive cell, in our DFT code (160 atoms): 20 s on one H200.", "HISS in our DFT code: both charges' relaxations, the points of both curves, and the searches for lower electronic states (160 atoms): 184 s on one H100.", "HISS relaxation of the perfect supercell, and band edges in the primitive cell, in our DFT code (160 atoms): 35 s on one H200.", "r²SCAN in our DFT code: both charges' relaxations, the points of both curves, and the searches for lower electronic states (160 atoms): 743 s on 32 vCPUs (AMD EPYC 9755).", "r²SCAN relaxation of the perfect supercell, and band edges in the primitive cell, in our DFT code (160 atoms): 13 s on 32 vCPUs (AMD EPYC)."]}